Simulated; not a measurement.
{"material": "amorphous SiO₂/largely crystalline HfO₂ with an oxide layer of 50% Ba and 50% Nd", "family": "dipole layers between amorphous silica and largely crystalline hafnia", "design": {"dopant": "Ba", "codopant": "Nd", "share": 50}, "added_cations_1e14_per_cm2": {"Ba": 3.63, "Nd": 3.63}, "method": "Learned potentials made this structure. NEP89 quenched the two films, and PET-MAD relaxed them, and then, with every mass set to 25 u, melted the middle of the stack at 5000 K, held it at 3200 K for 4.5 ps, cooled it to 1400 K in 9 ps and then to 100 K, and relaxed it. r²SCAN in our DFT code at 500 eV (PAW, Γ point, dipole correction) then relaxed it for up to 12 steps, towards 0.12 eV/Å. Atoms tagged 0 stayed where the potentials put them, and those tagged 2 moved as one body. The undoped stacks' and crystalline oxides' values were calculated beforehand in our DFT code, with the same PAW files. A threshold shift is the vacuum step of a blank, which is the same stack with a layer of HfO₂, less this stack's. The learned potential is poor for open 4f shells, so it melted La in place of Nd, and only the DFT relaxation tells the two apart. There Nd is trivalent, with its 4f electrons held in the core, so their levels are left out of the gap.", "check_against_measurements": "This method missed its check: for six elements, differences between mean shifts were 0.32 V off, where 0.25 was allowed and predicting no change gives 0.44. That supports a large change's direction, and not its size. The other quantities are unchecked. No measured shift was compared for Ba. No measured shift was compared for Nd.", "limits": "There is no silicon channel, gate metal or fixed charge, and the layer was put at the interface by hand. The potentials have no explicit long-range electrostatics. PET-MAD's energies favour large dipoles more than r²SCAN's do, so it probably exaggerates differences between layers. The slab's free faces can set its gap. The melt's height is fixed by an assumed volume for each oxide, which the added thickness mostly repeats.", "note": "This is one small glass. Its step scatters from glass to glass by 0.6 to 1.2 V, depending on the layer, so only the mean of many is a prediction. A state's shares are as our DFT code divides it among the atoms, and another division would give other shares.", "caution": "Some of these results are doubtful; see the notes after them.", "zero_of_the_shifts": "The blank only adds HfO₂ to HfO₂, which should shift nothing, yet its vacuum step lies 0.26 ± 0.05 V from that of the stack with no layer, for an unknown cause. So the zero of these shifts is unsure by about that much, and those from the blank were mostly more negative than the measured ones.", "threshold_shift_of_all_cells_V": {"mean": -1.04, "standard_error": 0.076, "cells": 128, "mean_from_the_stack_with_no_layer": -0.775}, "r2SCAN": {"vacuum_step_hafnia_less_silica_eV": 0.088, "slab_gap_eV": 3.526, "highest_filled_state_shares": {"Si": 0.0, "O": 0.95, "Hf": 0.05, "Nd": 0.0, "Ba": 0.01}, "lowest_empty_state_shares": {"Si": 0.1, "O": 0.58, "Hf": 0.02, "Nd": 0.22, "Ba": 0.08}, "threshold_shift_V": -1.481, "largest_force_left_eV_per_angstrom": 0.119, "dopants": {"Ba": {"effective_coordination_number": 4.82, "oxygen_bond_angstrom": 2.669, "share_of_its_oxygens_on_Si": 0.33, "share_of_its_oxygens_on_Hf": 0.78}, "Nd": {"effective_coordination_number": 5.3, "oxygen_bond_angstrom": 2.362, "share_of_its_oxygens_on_Si": 0.37, "share_of_its_oxygens_on_Hf": 0.63}}, "Si_O_Si_bridges": 43, "oxygens_on_one_Si": 10, "O_O_bonds": 0}, "structure_from_the_learned_potentials": {"cell_angstrom": [10.5, 10.5, 29.0], "elements": "Si O O O O O O O O O Si Si O Si O O O O O Si O O Si Si Si O O Si O O O O O Si Si Si Si O O O Si O Si O O Si O Si O O O O O O O Si Si O O Si O Si Si O O Si O O O O O Si Hf Hf O Hf Hf O O O Hf O Hf O O O O O O O O O O O Hf Hf O O O O O O O O O O O Hf O O O Hf O Hf Hf O Hf O O Hf O Hf Hf O O Hf O O Hf O O Hf Hf O Hf O O O Hf O Hf O O Hf O O Nd Nd O O Nd Ba O O O O Ba Ba Nd Ba O O", "tags": "010010000000111110100001100110100011110101010110101010110010011000011110111212122212222222211122112221121221121212111212122211122111212111121221111111111111111111", "positions_angstrom": [[1.001, 0.464, 6.009], [0.636, 9.285, 9.844], [0.733, 9.462, 5.382], [10.414, 1.648, 5.668], [8.484, 9.815, 18.086], [9.079, 9.995, 8.346], [3.467, 5.588, 7.221], [7.79, 6.24, 5.021], [2.524, 7.428, 5.396], [0.857, 7.606, 7.334], [3.625, 1.691, 6.473], [9.263, 5.832, 5.604], [9.665, 2.283, 12.296], [4.163, 9.405, 11.43], [6.629, 3.362, 14.806], [0.051, 3.828, 10.396], [5.574, 8.773, 12.051], [1.061, 4.887, 7.57], [10.365, 9.202, 13.771], [0.24, 6.236, 7.964], [2.949, 3.075, 6.959], [9.174, 3.035, 7.7], [0.988, 7.881, 5.731], [0.542, 5.277, 10.866], [6.25, 5.694, 10.267], [4.939, 6.402, 5.073], [7.831, 2.153, 5.643], [4.432, 1.852, 11.633], [0.302, 6.327, 9.594], [4.55, 7.909, 7.153], [4.97, 1.686, 10.091], [6.599, 3.22, 7.7], [0.977, 0.293, 7.615], [2.572, 4.368, 7.834], [9.738, 2.414, 10.719], [0.063, 10.452, 8.914], [3.379, 4.368, 10.815], [7.51, 8.977, 10.204], [10.41, 6.859, 5.011], [3.051, 8.38, 11.967], [3.802, 6.824, 6.188], [8.257, 2.502, 9.995], [9.294, 2.764, 6.077], [7.376, 4.783, 9.529], [5.089, 1.95, 5.805], [7.04, 8.24, 11.562], [3.228, 2.968, 11.624], [7.906, 3.385, 8.678], [2.167, 5.368, 11.271], [3.947, 0.714, 7.706], [3.096, 9.686, 15.975], [9.305, 6.053, 7.228], [0.013, 1.244, 9.909], [6.349, 5.993, 7.183], [4.913, 4.941, 10.848], [5.164, 3.267, 14.136], [7.565, 9.588, 8.677], [6.233, 4.165, 5.246], [8.12, 8.602, 12.693], [6.339, 5.727, 5.576], [6.504, 0.295, 8.451], [4.943, 0.483, 8.974], [8.816, 8.854, 14.176], [2.498, 0.951, 5.561], [7.126, 8.416, 7.658], [6.422, 2.822, 6.114], [9.533, 4.225, 5.351], [3.023, 7.717, 18.446], [5.653, 6.947, 9.417], [2.995, 4.013, 9.306], [4.436, 9.667, 9.83], [5.906, 7.376, 7.888], [2.043, 2.34, 19.999], [8.895, 8.555, 19.691], [10.402, 9.788, 20.326], [8.806, 7.02, 23.56], [5.296, 3.47, 19.733], [1.802, 8.274, 21.976], [3.753, 9.482, 20.353], [1.805, 0.299, 22.17], [3.555, 9.686, 22.46], [5.304, 8.274, 21.978], [9.756, 5.806, 18.985], [0.058, 5.87, 23.984], [3.555, 3.063, 23.931], [8.805, 5.547, 22.174], [0.055, 8.31, 23.932], [5.303, 3.023, 21.974], [7.051, 3.062, 23.93], [7.054, 8.312, 23.935], [3.556, 0.623, 23.984], [4.761, 3.349, 17.823], [1.887, 3.157, 18.151], [0.213, 7.342, 19.847], [3.555, 4.435, 22.459], [0.055, 9.685, 22.462], [0.769, 1.357, 16.662], [8.691, 7.481, 15.063], [0.056, 3.062, 23.929], [7.054, 0.623, 23.989], [1.805, 3.025, 21.974], [6.069, 8.036, 18.167], [10.243, 4.394, 20.334], [3.556, 5.872, 23.987], [3.341, 4.089, 20.314], [8.804, 8.274, 21.978], [5.307, 0.298, 22.17], [10.439, 0.438, 18.33], [6.946, 9.411, 20.355], [5.304, 5.549, 22.171], [10.252, 3.535, 15.235], [7.054, 9.685, 22.464], [8.13, 9.9, 15.22], [1.806, 7.019, 23.558], [5.366, 0.199, 19.714], [5.035, 10.436, 17.774], [5.957, 7.251, 19.996], [8.804, 0.298, 22.175], [4.039, 1.696, 19.91], [5.306, 1.77, 23.558], [7.123, 4.174, 20.39], [8.805, 1.77, 23.559], [5.304, 7.02, 23.56], [7.053, 5.873, 23.984], [0.665, 9.098, 17.933], [4.276, 8.502, 16.957], [5.101, 5.648, 19.331], [0.056, 0.622, 23.985], [1.806, 1.772, 23.558], [7.834, 6.794, 20.0], [5.841, 8.145, 15.6], [1.798, 8.842, 19.631], [7.053, 4.436, 22.459], [0.003, 1.884, 19.887], [0.056, 4.435, 22.459], [0.638, 5.372, 17.568], [9.088, 1.918, 17.857], [8.789, 4.221, 18.136], [8.664, 2.918, 19.766], [1.808, 5.55, 22.168], [7.627, 8.424, 16.723], [3.551, 8.313, 23.93], [8.804, 3.024, 21.976], [10.484, 3.348, 17.129], [3.838, 0.388, 12.064], [10.324, 6.017, 12.086], [3.179, 5.249, 18.014], [0.701, 8.228, 11.707], [6.947, 6.572, 11.509], [8.893, 7.315, 17.786], [3.251, 1.394, 16.945], [0.801, 1.406, 14.062], [5.481, 2.416, 12.695], [4.684, 4.792, 13.769], [3.49, 6.787, 15.965], [6.725, 1.788, 19.506], [6.932, 1.649, 16.617], [0.835, 7.613, 16.07], [4.58, 6.95, 14.016], [8.584, 4.524, 13.655], [4.054, 2.417, 14.973], [1.948, 0.446, 19.054]]}, "structure_after_r2SCAN": {"cell_angstrom": [10.5, 10.5, 29.0], "elements": "Si O O O O O O O O O Si Si O Si O O O O O Si O O Si Si Si O O Si O O O O O Si Si Si Si O O O Si O Si O O Si O Si O O O O O O O Si Si O O Si O Si Si O O Si O O O O O Si Hf Hf O Hf Hf O O O Hf O Hf O O O O O O O O O O O Hf Hf O O O O O O O O O O O Hf O O O Hf O Hf Hf O Hf O O Hf O Hf Hf O O Hf O O Hf O O Hf Hf O Hf O O O Hf O Hf O O Hf O O Nd Nd O O Nd Ba O O O O Ba Ba Nd Ba O O", "tags": "010010000000111110100001100110100011110101010110101010110010011000011110111212122212222222211122112221121221121212111212122211122111212111121221111111111111111111", "positions_angstrom": [[1.001, 0.464, 6.009], [0.677, 9.298, 9.837], [0.733, 9.462, 5.382], [10.414, 1.648, 5.668], [8.999, 9.564, 17.802], [9.079, 9.995, 8.346], [3.467, 5.588, 7.221], [7.79, 6.24, 5.021], [2.524, 7.428, 5.396], [0.857, 7.606, 7.334], [3.625, 1.691, 6.473], [9.263, 5.832, 5.604], [9.732, 2.256, 12.274], [4.317, 9.39, 11.446], [6.904, 3.165, 14.64], [0.029, 3.822, 10.355], [5.75, 8.844, 12.079], [1.061, 4.887, 7.57], [10.711, 9.071, 13.485], [0.24, 6.236, 7.964], [2.949, 3.075, 6.959], [9.174, 3.035, 7.7], [0.988, 7.881, 5.731], [0.552, 5.239, 10.851], [6.272, 5.694, 10.253], [4.939, 6.402, 5.073], [7.831, 2.153, 5.643], [4.518, 1.832, 11.583], [0.333, 6.32, 9.587], [4.55, 7.909, 7.153], [4.938, 1.698, 10.014], [6.599, 3.22, 7.7], [0.977, 0.293, 7.615], [2.572, 4.368, 7.834], [9.73, 2.397, 10.705], [0.065, 10.442, 8.922], [3.41, 4.337, 10.804], [7.536, 8.959, 10.168], [10.41, 6.859, 5.011], [3.275, 8.284, 11.958], [3.802, 6.824, 6.188], [8.243, 2.493, 9.987], [9.294, 2.764, 6.077], [7.406, 4.801, 9.503], [5.089, 1.95, 5.805], [7.17, 8.233, 11.543], [3.303, 2.946, 11.641], [7.906, 3.385, 8.678], [2.188, 5.332, 11.254], [3.947, 0.714, 7.706], [3.595, 9.425, 15.675], [9.305, 6.053, 7.228], [0.014, 1.27, 9.852], [6.349, 5.993, 7.183], [4.929, 4.928, 10.784], [5.442, 3.166, 13.974], [7.565, 9.588, 8.677], [6.233, 4.165, 5.246], [8.355, 8.532, 12.557], [6.339, 5.727, 5.576], [6.504, 0.295, 8.451], [4.949, 0.464, 8.958], [9.19, 8.705, 13.963], [2.498, 0.951, 5.561], [7.126, 8.416, 7.658], [6.422, 2.822, 6.114], [9.533, 4.225, 5.351], [3.536, 7.423, 18.192], [5.66, 6.944, 9.41], [2.983, 3.982, 9.302], [4.511, 9.638, 9.832], [5.906, 7.376, 7.888], [2.566, 2.111, 19.666], [9.385, 8.31, 19.42], [10.918, 9.559, 19.981], [9.334, 6.786, 23.215], [5.812, 3.245, 19.382], [2.33, 8.04, 21.631], [4.281, 9.244, 20.012], [2.334, 0.065, 21.826], [4.083, 9.452, 22.115], [5.833, 8.04, 21.633], [10.302, 5.571, 18.675], [0.586, 5.636, 23.639], [4.083, 2.829, 23.586], [9.333, 5.313, 21.829], [0.583, 8.076, 23.588], [5.832, 2.789, 21.63], [7.579, 2.828, 23.585], [7.582, 8.078, 23.59], [4.084, 0.389, 23.639], [5.26, 3.072, 17.481], [2.447, 2.921, 17.811], [0.712, 7.117, 19.541], [4.083, 4.201, 22.115], [0.583, 9.45, 22.117], [1.294, 1.14, 16.315], [9.141, 7.3, 14.798], [0.584, 2.827, 23.584], [7.582, 0.388, 23.644], [2.334, 2.79, 21.63], [6.548, 7.842, 17.896], [10.785, 4.146, 19.997], [4.084, 5.638, 23.642], [3.858, 3.875, 19.957], [9.332, 8.04, 21.633], [5.835, 0.064, 21.825], [10.946, 0.185, 17.988], [7.462, 9.198, 20.028], [5.832, 5.315, 21.826], [10.761, 3.414, 14.976], [7.583, 9.451, 22.119], [8.546, 9.722, 15.038], [2.335, 6.785, 23.213], [5.875, -0.031, 19.392], [5.512, 10.219, 17.452], [6.418, 6.994, 19.701], [9.332, 0.064, 21.83], [4.55, 1.467, 19.582], [5.834, 1.536, 23.213], [7.654, 3.935, 20.04], [9.333, 1.536, 23.215], [5.833, 6.786, 23.215], [7.582, 5.639, 23.639], [1.195, 8.851, 17.593], [4.746, 8.266, 16.71], [5.631, 5.388, 18.947], [0.584, 0.388, 23.64], [2.334, 1.537, 23.213], [8.284, 6.57, 19.725], [6.288, 7.868, 15.327], [2.31, 8.596, 19.31], [7.582, 4.202, 22.114], [0.53, 1.654, 19.512], [0.584, 4.201, 22.114], [1.2, 5.147, 17.291], [9.596, 1.673, 17.502], [9.331, 3.987, 17.81], [9.173, 2.674, 19.428], [2.336, 5.315, 21.823], [8.09, 8.192, 16.498], [4.079, 8.079, 23.585], [9.332, 2.79, 21.631], [11.033, 3.106, 16.843], [3.922, 0.369, 12.042], [10.389, 6.012, 12.069], [3.712, 4.972, 17.671], [0.998, 8.076, 11.583], [6.95, 6.576, 11.5], [9.362, 7.052, 17.501], [3.723, 1.142, 16.671], [1.234, 1.376, 13.724], [5.7, 2.35, 12.501], [5.049, 4.7, 13.583], [3.908, 6.545, 15.732], [7.236, 1.556, 19.155], [7.404, 1.41, 16.343], [1.326, 7.372, 15.757], [4.916, 6.861, 13.8], [8.852, 4.533, 13.778], [4.255, 2.329, 14.713], [2.469, 0.211, 18.702]]}, "notes_on_the_results": {"known_limit": "Where our DFT code holds a lanthanide's 4f shell in the core, it uses pslibrary's PAW files with an added f projector. That projector was set by agreement with VASP, so a repeat in VASP isn't wholly independent. "}, "run_times": ["melt and quench of 2 cells with the learned potential PET-MAD, 64 runs (162 atoms): 2,136 to 4,537 s each on 4 vCPUs (AMD EPYC, Intel Xeon).", "r²SCAN relaxation in our DFT code, 128 runs (162 atoms): 134 to 1,223 s each on 16 vCPUs (AMD EPYC, Intel Xeon).", "HSE06 single point in our DFT code, 4 runs (162 atoms): 414 to 756 s each on 16 vCPUs (AMD EPYC, Intel Xeon)."]}